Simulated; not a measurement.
{"formula": "CaRu2SiAs", "space_group": "I4mm", "property": "electric field gradients and quadrupole couplings", "method": {"name": "r²SCAN", "program": "dft", "known_error": "In our tests on 74 crystals, 83 quadrupole couplings of various elements lay typically 10% from the measured ones, and within 25% four times in five, though small ones can be far off."}, "notes": ["The gradients are for atoms at rest. Vzz is the tensor's principal value of largest size. A coupling is the size of eQVzz/h, for the isotope's tabulated quadrupole moment Q (Stone, IAEA, INDC(NDS)-0833, 2021)."], "caution": "Some of these results are doubtful; see the notes after them.", "structure": {"cell": {"a": 4.177, "c": 9.927}, "sites": [["Ca", "2a", 0, 0, 0], ["Ru", "4b", 0, 0.5, 0.2475], ["Si", "2a", 0, 0, 0.6387], ["As", "2a", 0, 0, 0.3714]], "relaxed_in": "r²SCAN", "starting_structure": "a calculated one from the Open Quantum Materials Database"}, "values": {"sites": {"Ca": {"Vzz_1e21_V_per_m2": -2.95, "asymmetry": 0.0, "isotope": "43Ca", "quadrupole_coupling_size_MHz": 2.91, "highest_NQR_line_MHz": 0.624}, "Ru": {"Vzz_1e21_V_per_m2": 4.48, "asymmetry": 0.74, "isotope": "101Ru", "quadrupole_coupling_size_MHz": 49.9, "highest_NQR_line_MHz": 13.8}, "Si": {"Vzz_1e21_V_per_m2": 4.54, "asymmetry": 0.0}, "As": {"Vzz_1e21_V_per_m2": 5.75, "asymmetry": 0.0, "Vzz_axis": "along c (towards a neighbouring Si)", "isotope": "75As", "quadrupole_coupling_size_MHz": 43.2, "highest_NQR_line_MHz": 21.6}}}, "ground_state": {"method": "r²SCAN", "program": "dft", "energy_above_hull_meV_per_atom": 8, "magnetic_order": "none"}, "notes_on_the_results": {"notes": ["By Löwdin's projections, As's p orbital along the axis of Vzz holds 1.13 electrons, and the two across it 1.21 each on average. These counts move charge from anions to cations, so they compare only between sites with like neighbours, and to about 0.03 electron. In our tests an imbalance of under 0.2 electron followed the gradient poorly.", "At Ca, Ru and Si, a coarser mesh of k-points may change the gradient by up to a quarter, or by 0.04 × 10²¹ V/m² where it is small."]}, "run_times": {"this_property": ["r²SCAN single point with electric field gradients, 2 runs (5 atoms): 24 s (2,025 k-points) and 46 s (4,800 k-points) on 4 vCPUs (AMD EPYC).", "r²SCAN single point (5 atoms, 1,125 k-points): 19 s on 4 vCPUs (AMD EPYC).", "Together these used 5.9 vCPU-minutes."]}}